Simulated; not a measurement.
{"formula": "Mg2P2Se6", "space_group": "R-3", "property": "point defect", "of": {"defect": "Se vacancy"}, "method": {"name": "HSE06 supercell at one k-point, with the atoms held where r²SCAN+rVV10 left them after a search in PBEsol, and corrected for its size", "program": "VASP 6.6.1, with our DFT code for the band gap and the permittivities, and pydefect 0.10.1 for the correction", "known_error": "Seven anion vacancies' levels were 0.5 eV from measured ones on average."}, "notes": ["Charges from +2 to −4 were calculated, in a supercell of 50 atoms whose images lie 10.0 Å apart. There, at one mean-value k-point, away from Γ, VASP relaxed 13 defect structures with PBEsol, and then, with r²SCAN+rVV10, the best at each charge that the defect held. A relaxation stops, often at its first step in the second functional, once it is predicted to gain under 4 meV more in the first or 8 meV in the second, and that gain is counted. One that runs out of steps may have up to 50 meV left. The size correction (after Kumagai and Oba) uses a static permittivity of 5.0 to 10.5 by axis.", "The remaining notes are on the crystal's structure and ground state.", "The gap in r²SCAN+rVV10 is typically 20 to 30% too narrow, by our tests."], "caution": "Some of these results are doubtful; see the notes after them.", "values": {"host_band_gap_eV": 3.01, "stable_charges": null, "transition_levels": [{"charges": "0/-2", "above_valence_band_eV": null, "below_conduction_band_eV": null}]}, "structure": {"cell": {"a": 6.394, "c": 20.234}, "sites": [["Mg", "6c", 0, 0, 0.1678], ["P", "6c", 0, 0, 0.4451], ["Se", "18f", 0.0016, 0.3384, 0.2514]], "relaxed_in": "r²SCAN+rVV10", "starting_structure": "a measured one from the Crystallography Open Database"}, "ground_state": {"method": "r²SCAN+rVV10", "program": "our DFT code", "energy_above_hull_meV_per_atom": 0, "magnetic_order": "none"}, "notes_on_the_results": {"notes": ["VASP then ran HSE06 on seven of the defect's structures and on the perfect cell, with the atoms held. Those are the states that were stable in r²SCAN or might become so, and the hybrid hasn't tested any other charge. The valence-band top is the perfect cell's highest level, moved by r²SCAN's step from its k-point to the true top, and the gap of 3.0 eV is HSE06's by our DFT code.", "The study in r²SCAN has these doubts. At a charge of −2, but for the move of the conduction-band bottom to HSE06's, electrons are bound hardly more deeply than in the perfect crystal, if at all, and may lie on the host. So that charge isn't counted. The charge +1 misses being stable by 0.16 eV. But its hole is taken to move with the valence-band top from r²SCAN to HSE06, which adds 0.33 eV, while those at +2 aren't, in much the same structure. So it may be stable, and its energy and levels aren't settled. Whether a charge more positive than 0 is stable isn't known, since that turns on an energy that this method can't give. Whether a charge more negative than 0 is stable isn't known, since that turns on an energy that this method can't give. The hybrid ran only on its structures, so a level beside a charge of −2 isn't settled here either.", "A charge of +1 isn't counted, since its last carriers may belong to the host, and stay near the defect only in so small a cell. But it may be a real state of the defect.", "As the Fermi level rises through the gap, the defect's charge seems to go from +1 to 0, then −2. (+1/0) isn't settled, and came out 0.18 eV above the valence-band top and 2.83 eV below the conduction-band bottom. (0/−2) isn't settled, and came out 2.60 eV above the valence-band top and 0.40 eV below the conduction-band bottom. It takes more than one electron at once, but there the charge −1 lies 0.08 eV higher, so near that a negative U isn't shown.", "Counting from the valence-band top, the study from r²SCAN+rVV10's energies, in the same gap, has (+2/0) at 0.09 eV; (0/−2) at 2.51 eV. Not all of that study's levels are settled.", "At a charge of 0, its nearest P (at first 2.19 Å away) moves about 0.25 Å inwards. At a charge of +1, with one unpaired electron and 68% of the atoms' spin on one P and two Se, its nearest P (at first 2.19 Å away) moves about 0.05 Å outwards. At a charge of −2, its nearest P (at first 2.19 Å away) moves about 0.15 Å inwards.", "HSE06 often makes so wide a gap too narrow, by a few tenths of an eV or, in the widest, by over 2 eV, so levels may lie further from one edge or both than is given, and one just inside the true gap may be missed."]}, "run_times": {"this_property": ["Our DFT code, r²SCAN single point, 2 runs (10 atoms): 6 s (50 k-points) and 24 s (196 k-points) on 4 vCPUs (Intel Xeon).", "Our DFT code, r²SCAN single point with band energies, 4 runs (10 atoms): from 7 s (50 k-points, bands at 45 k-points) to 22 s (50 k-points, bands at 65 k-points) on 4 vCPUs, summing to 48 s.", "Our DFT code, HSE06 single point with band energies (10 atoms, 50 k-points, bands at 4 k-points): 74 s on 16 vCPUs (AMD EPYC).", "Our DFT code, r²SCAN DFPT Γ-point phonons, permittivity and Born charges with their ground state (10 atoms, 81 k-points, further k-points of its own for the field's response): 52 s on 16 vCPUs (AMD EPYC).", "pydefect, finite-size charge corrections, 24 runs: 2 to 3 s each on 4 vCPUs, summing to 52 s.", "Its runs, timed or not, include those on the perfect crystal, and the semilocal search for the defect's structures."]}}